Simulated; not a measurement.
{"formula": "SrLaGa3", "space_group": "Cmcm", "property": "surface energy and work function", "of": {"face": "(1 3 0)", "termination": "Ga, with Ga at 0.60 Å and La at 0.78 Å beneath it as cut"}, "method": {"name": "r²SCAN on a slab", "program": "dft", "known_error": "In our r²SCAN tests, work functions were 0.2 eV too low on average and up to 0.7 (37 faces of 16 crystals), and five elements' mean surface energies within 21% of measurement; compounds' are untested."}, "notes": ["The surface stress is rough: in our test on one face of a metal, it went from 0.8 to 1.9 N/m with the mesh and the thickness.", "The cut parts a slightly buckled plane of atoms, and a face that ends in the whole plane can have very different values.", "The cut breaks 18.2 La–Ga (3.35 to 3.44 Å), 12.1 Sr–Ga (3.29 to 3.71 Å) and 3.0 Sr–Sr (4.11 Å) bonds per nm², for the two new faces together.", "The slab is bare and stoichiometric. A learned potential (PET-OMat) chose its cut and starting positions, from which r²SCAN relaxed it, with its middle held. A reconstruction may have been missed, and no other thickness was tried."], "values": {"surface_energy_J_per_m2": 1.13, "work_function_eV": 3.48, "tensile_surface_stress_averaged_over_directions_N_per_m": -0.2, "outer_atoms_move_out_from_slab_middle_A": {"Ga": -0.24}}, "structure": {"cell": {"a": 4.526, "b": 27.284, "c": 4.322}, "sites": [["Sr", "4c", 0, 0.201, 0.25], ["La", "4c", 0, 0.9323, 0.25], ["Ga", "4c", 0, 0.3371, 0.25], ["Ga", "4c", 0, 0.523, 0.25], ["Ga", "4c", 0, 0.6138, 0.25]], "relaxed_in": "r²SCAN", "starting_structure": "a calculated one from the Alexandria database", "slab": {"atoms": 30, "thickness_A": 12.2, "surface_cell": {"a": 4.32, "b": 15.24, "gamma": 90.0}}}, "ground_state": {"method": "r²SCAN", "program": "dft", "energy_above_hull_meV_per_atom": 11, "magnetic_order": "none"}, "notes_on_the_results": {"notes": ["Another cut of this face gives 1.02 J/m², as the mean of its two sides.", "Another cut of this face gives 1.13 J/m², as the mean of its two sides."]}, "run_times": {"this_property": ["The learned potential PET-OMat, first guess at the structure, which DFT may not use (10 atoms): 8 s on 4 vCPUs (AMD EPYC).", "The learned potential PET-OMat, screening and relaxations of candidate slabs, 3 runs (at most 112 atoms): from 59 s (1 face) to 3.1 min (14 faces) on 16 vCPUs, summing to 5.5 min.", "r²SCAN relaxation in a fixed cell (10 atoms, 72 k-points, cell with vacuum, 4 steps): 32 s on 4 vCPUs (AMD EPYC).", "r²SCAN single point, 2 runs (10 atoms): 34 s (156 k-points, cell with vacuum) and 93 s (780 k-points) on 4 vCPUs (Intel Xeon).", "r²SCAN relaxation in a fixed cell, 4 runs (30 atoms, 27 k-points, cell with vacuum): from 57 s (6 steps) to 2.3 min (9 steps) on 16 vCPUs, summing to 5.5 min.", "r²SCAN single point, 6 runs: from 26 s (10 atoms, 780 k-points) to 2.2 min (30 atoms, 52 k-points, cell with vacuum) on 16 vCPUs, summing to 6.2 min.", "Together these used 4.8 vCPU-hours.", "These runs were for 5 cuts of its faces together."]}}